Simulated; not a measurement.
{"formula": "Tl2USe2S2", "space_group": "Immm", "property": "refractive index and optical absorption", "method": {"name": "r²SCAN+rVV10 by independent particles, moved to HSE06's gap, without excitons, local fields, phonons or spin–orbit coupling", "program": "dft", "known_error": "In our tests on 54 crystals with direct gaps over 1.2 eV, it missed the refractive index measured below the gap by 3% on average, while Abbe numbers were about a quarter too high, and absorption near the edge was often only half the measured."}, "notes": ["The onsets share the error of HSE06's gap. In our three tests on gaps that end in an empty f level, HSE06 without spin–orbit coupling lay 0 to 1.1 eV above the measured optical gap.", "Coordinates of k are in the reciprocal axes of the conventional cell.", "The remaining notes are on the crystal's structure and ground state.", "The ground state's two gaps alone don't show whether spin–orbit coupling has inverted the bands.", "With spin–orbit coupling a gap in r²SCAN+rVV10 is usually too narrow, unless the bands are inverted, so it needn't be nearer the real one than the gap without."], "caution": "Some of these results are doubtful; see the notes after them.", "values": {"refractive_index_at_long_wavelengths": 3.75, "electronic_permittivity": 14.0, "refractive_index_at_589_nm": 3.32, "refractive_index_at_589_nm_by_polarisation": {"along a": 3.45, "along b": 3.27, "along c": 3.27}, "birefringence_at_long_wavelengths": 0.67, "birefringence_at_589_nm": 0.18, "abbe_number": null, "onset_of_direct_absorption_at_1_per_μm_eV": 0.96, "onset_above_band_gap_eV": 0.32, "onset_of_direct_absorption_at_10_per_μm_eV": 1.07, "direct_absorption_at_589_nm_per_μm": 31, "efficiency_of_an_ideal_solar_cell_0.5_μm_thick_by_direct_absorption_percent": 16.7}, "structure": {"cell": {"a": 4.064, "b": 6.683, "c": 14.257}, "sites": [["Tl", "4i", 0, 0, 0.3442], ["U", "2b", 0, 0.5, 0.5], ["Se", "4j", 0.5, 0, 0.1842], ["S", "4g", 0, 0.2419, 0]], "relaxed_in": "r²SCAN+rVV10", "starting_structure": "a calculated one from the Alexandria database"}, "ground_state": {"method": "r²SCAN+rVV10", "program": "dft", "energy_above_hull_meV_per_atom": 129, "magnetic_order": "none"}, "notes_on_the_results": {"notes": ["Every transition is moved up by 0.38 eV, which makes the least direct gap 0.96 eV, as in HSE06. The band gap in HSE06 is 0.64 eV, and without phonons nothing is absorbed between the two.", "The transition across r²SCAN+rVV10's least direct gap, at a point near k = (0.22, 0.22, 0), is weak: its Kane energy 2|p|²/m is 0.04 eV, as a mean over polarisations (0.01 along a, 0.12 along b and 0.00 along c). No transition at that point up to 3.0 eV higher has a mean Kane energy of 1 eV.", "Up to 8 eV, the mean ε₂, smoothed by 0.1 eV, has peaks of 14 at 1.3 eV and 11 at 4.8 eV.", "Light of 589 nm lies above the direct gap, so the index there is the real part of a complex one, which we haven't tested and which can change fast with the wavelength. The mean index doesn't rise from 656 nm to 486, where it is 3.00 and 2.67, so it has no Abbe number.", "Sunlight (AM1.5G) offers 61.2 mA/cm² above the band gap of 0.64 eV, of which a film 500 nm thick on a mirror, with no reflection at its front, absorbs 50.3 by direct transitions. With only the radiative loss of a perfect absorber with that gap, a film's efficiency would be 16.7%.", "With an empty 5f shell, the real absorption can begin far under HSE06's gap. UO₃'s begins about 1 eV under it (Wei et al., Chem. Sci. 16, 6744, 2025), and uranyl salts absorb from 2.5 eV (Skrodzki et al., Sci. Rep. 8, 11629, 2018), though our HSE06 gives UO₂F₂ a gap of 5.0 eV. If p, d or f levels of Tl and uranium form a band edge, spin–orbit coupling mixes them, which can brighten a weak or forbidden transition, though not one that parity forbids. r²SCAN+rVV10 misplaces the f levels of uranium, so the transitions from or to them are unreliable.", "Spin–orbit coupling, which is left out, narrows the least direct gap by 0.21 eV, and may move the onsets by as much. A solar cell's efficiency could be far from this one.", "Spin–orbit coupling may invert these bands, which would make this spectrum's edge false.", "The remaining notes are on the crystal's structure and ground state.", "In r²SCAN+rVV10, a gap as narrow as this crystal's is often half the real one, or less."]}, "run_times": {"this_property": ["HSE06 single point with band energies, 2 runs (7 atoms, 80 k-points): 2.3 min (bands at 5 k-points) and 2.5 min (bands at 8 k-points) on 16 vCPUs (Intel Xeon).", "HSE06 single point (7 atoms, 80 k-points): 53 s on 16 vCPUs (Intel Xeon).", "r²SCAN+rVV10 single point with independent-particle optics (7 atoms, 200 k-points, 100-point k-mesh for the optics, 90 bands, k·p interpolation between the k-points): 71 s on 4 vCPUs (Intel Xeon).", "r²SCAN+rVV10 single point with independent-particle optics (7 atoms, 200 k-points, 1 k-point for the optics, 24 empty bands): 67 s on 4 vCPUs (Intel Xeon).", "Together these used 1.7 vCPU-hours."]}}